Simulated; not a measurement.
{"formula": "KLa2S3", "space_group": "P6_3/mmc", "property": "band gap", "method": {"name": "HSE06, without phonons or spin–orbit coupling", "program": "dft", "known_error": "In our tests HSE06 closed several narrow gaps, of up to 0.3 eV, and an optical one of 0.75 eV. A zero can also be false where the real crystal has a lower symmetry."}, "notes": ["The calculation keeps the crystal's symmetry, so it could miss a gap that needs orbitals or charges to order, or atoms to pair."], "values": {"band_gap_eV": 0.0}, "structure": {"cell": {"a": 4.192, "c": 21.627}, "sites": [["K", "2b", 0, 0, 0.25], ["La", "4f", "1/3", "2/3", 0.0799], ["S", "2a", 0, 0, 0], ["S", "4f", "1/3", "2/3", 0.6522]], "relaxed_in": "r²SCAN+rVV10", "starting_structure": "a calculated one from the Alexandria database"}, "ground_state": {"method": "r²SCAN+rVV10", "program": "dft", "energy_above_hull_meV_per_atom": 27, "band_gap_eV": 0.0, "magnetic_order": "none"}, "run_times": {"this_property": ["HSE06 single point with band energies (12 atoms, 98 k-points, bands at 5 k-points): 1.7 min on 16 vCPUs (Intel Xeon)."]}}